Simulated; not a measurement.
{"formula": "TaNbC", "space_group": "C2/m", "property": "orbital make-up of the electronic states", "method": {"name": "r²SCAN, with Löwdin's projections of the states", "program": "our DFT code", "known_error": "In our tests on 61 crystals, our DFT code and VASP agreed within 0.05 eV on a centre and 1 point on a share nine times in ten, but another choice of orbitals often changes a share by 10 to 60% of itself, and typically moves a centre by 0.1 eV, or by 0.3 for an early metal's d and 0.7 for a metal's p."}, "notes": ["Our DFT code projects the states on free atoms' orbitals, made orthogonal by Löwdin's method, and our own script averages over energy, so counts and shares are approximate.", "A shell's centre is the mean energy of the middle 80% of its filled states, over all its element's atoms, and its marks are the means around their 10% and 90% points. Its count includes its share of the bonds, so a formally empty shell has one too.", "Energies are from the Fermi level, and states are counted down to −17 eV. A shell may have gaps between its marks, so its centre is a mean and needn't be a level. Weight in a distant band can pull a mark far out, and the centre too.", "Densities of states are of both spins, and are converged to about 5%, except beside narrow peaks and in dips. Those at the Fermi level are averaged over about 0.1 eV, so beside a steep edge they take in its tail.", "The rest of the states lies in shells that aren't named, such as most elements' outer s, or in no orbital, as between the atoms. Most metals' empty p shells aren't projected on, so their neighbours' counts and shares take in part of that weight.", "These states are calculated without spin–orbit coupling, which would split Ta 5d."], "structure": {"cell": {"a": 11.3, "b": 3.121, "c": 5.409, "beta": 118.59}, "sites": [["Ta", "4i", 0.1239, 0, 0.4574], ["Nb", "4i", 0.3758, 0, 0.0427], ["C", "4i", 0.2507, 0, 0.2532]], "relaxed_in": "r²SCAN", "starting_structure": "a calculated one from the Alexandria database"}, "values": {"filled_shells": {"Ta 5d": {"electrons_per_atom": 3.8, "centre_eV": -2.94, "lower_mark_eV": -7.6, "upper_mark_eV": -0.7}, "Nb 4d": {"electrons_per_atom": 4.0, "centre_eV": -2.84, "lower_mark_eV": -7.2, "upper_mark_eV": -0.7}, "C 2p": {"electrons_per_atom": 3.2, "centre_eV": -4.66, "lower_mark_eV": -6.2, "upper_mark_eV": -2.6}}, "states_at_the_fermi_level_per_eV_per_atom": 0.23, "mean_states_per_eV_per_atom_in_ranges_from_the_fermi_level": {"−1.5 to 0 eV": 0.56, "−0.3 to 0 eV": 0.19, "0 to 0.3 eV": 0.31, "0 to 1.5 eV": 0.39}, "shares_at_the_fermi_level_percent": {"Nb 4d": 52, "Ta 5d": 41, "C 2p": 4, "the rest": 3}, "states_at_the_fermi_level_per_eV_per_atom_of_its_element": {"Ta 5d": 0.28, "Nb 4d": 0.36, "C 2p": 0.029}}, "ground_state": {"method": "r²SCAN", "program": "our DFT code", "energy_above_hull_meV_per_atom": 4, "magnetic_order": "none"}, "notes_on_the_results": {"notes": ["Within 1.5 eV of the Fermi level the density of states, per eV and atom and averaged over about 0.1 eV, is highest (0.86) at −0.75 eV. It stays above half of that from −2.73 to −0.38 eV, which reaches beyond those 1.5 eV. Within 1.5 eV of the Fermi level it is lowest (0.18) at −0.15 eV."]}, "run_times": {"this_property": ["Our DFT code, r²SCAN single point with density of states (6 atoms, 1,152 k-points, 6,776-point k-mesh for the density of states): 30 s on 16 vCPUs (AMD EPYC)."]}}